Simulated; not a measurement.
{"formula": "InTe", "space_group": "I4/mcm", "property": "effective masses", "method": {"name": "HSE06 with spin–orbit coupling and without phonons, as the bare bands' conductivity masses, averaged over each edge's carriers at 300 K", "program": "dft"}, "notes": ["Coordinates of k are in the reciprocal axes of the conventional cell.", "The remaining notes are on the crystal's structure and ground state.", "A real form can lie above another if it is made at high pressure or temperature. DFT can also misrank two forms, as r²SCAN puts rutile above anatase, and hcp Co above bcc."], "caution": "Some of these results are doubtful; see the notes after them.", "values": {"electron_mass_mₑ": 0.22, "electron_mass_in_the_lightest_direction_mₑ": 0.19, "electron_mass_in_the_heaviest_direction_mₑ": 0.23, "electron_density_of_states_mass_mₑ": 0.59, "effective_density_of_conduction_states_at_300_K_per_cm3": 1.1e+19, "hole_mass_mₑ": 0.28, "hole_mass_in_the_lightest_direction_mₑ": 0.2, "hole_mass_in_the_heaviest_direction_mₑ": 1.8, "hole_density_of_states_mass_mₑ": 0.44, "effective_density_of_valence_states_at_300_K_per_cm3": 7.4e+18}, "measured": ["The measured hole mass is 2 mₑ, along c, the heavy mass, along the chains, by angle-resolved photoemission (Kremer et al., Physical Review Materials, 2023).", "The measured hole mass is 0.2 mₑ, in the basal plane, the light mass, perpendicular to the chains, by angle-resolved photoemission (Kremer et al., Physical Review Materials, 2023).", "Measured: electron mass 0.09 m_e (tetragonal).", "Measured: hole mass 0.26 m_e (tetragonal)."], "structure": {"cell": {"a": 8.464, "c": 7.158}, "sites": [["In", "4a", 0, 0, 0.25], ["In", "4b", 0, 0.5, 0.25], ["Te", "8h", 0.1827, 0.6827, 0]], "relaxed_in": "r²SCAN+rVV10", "starting_structure": "a calculated one from the Materials Project"}, "ground_state": {"method": "r²SCAN+rVV10", "program": "dft", "energy_above_hull_meV_per_atom": 67, "magnetic_order": "none"}, "notes_on_the_results": {"notes": ["Electrons at 300 K, from the DFT code's levels in HSE06, with spin–orbit coupling. The sums are on a k-mesh of 24,000 points, which is filled where there are carriers. HSE06's levels were found at 232 distinct points, and give a gap of 0.15 eV. Of the electrons, 63% lie in eight valleys near k = (0.5, 0.5, 0.26) and 37% in two valleys near k = (0, 0, 0.86), 0.02 eV further from the gap.", "Over all their valleys, the conductivity mass is 0.23 mₑ in the ab plane and 0.19 along c, with a harmonic mean of 0.22. The density-of-states mass is 0.59 mₑ, and so the complexity factor is 4.5, which is that mass over the conductivity mass's harmonic mean in all three directions, both unrounded, to the power 3/2. Among the calculated states within 0.1 eV of the edge and the valleys within 0.2 eV, the next band lies at least 0.96 eV higher at the same wavevector.", "HSE06 can misplace one valley against another by 0.1 eV. The assured values, the least that are left with any one moved that far, though none beyond 0.2 eV is moved towards the edge, are 0.44 mₑ for the density-of-states mass and 1.9 for the complexity factor. With such a move either way, of the farther valleys too, or with none, the conductivity mass is estimated at 0.14 to 0.30 mₑ in whichever direction is then lightest, and 0.20 to 0.46 in the heaviest.", "The least direct gap is only 0.19 eV. Light masses often go nearly as that gap, and then share HSE06's error in it. Their mean at 300 K can be well above the mass at the edge itself.", "Holes at 300 K, from the DFT code's levels in HSE06, with spin–orbit coupling. The sums are on a k-mesh of 11,616 points, which is filled where there are carriers. HSE06's levels were found at 74 distinct points, and give a gap of 0.15 eV. The holes lie in one valley at the zone-boundary point k = (1, 0, 0).", "Over all their valleys, the conductivity mass is 0.20 mₑ in the ab plane and 1.80 along c, with a harmonic mean of 0.28. The density-of-states mass is 0.44 mₑ, and so the complexity factor is 2.0, which is that mass over the conductivity mass's harmonic mean in all three directions, both unrounded, to the power 3/2. Among the calculated states within 0.1 eV of the edge, the next band lies at least 1.37 eV lower at the same wavevector.", "The remaining notes are on the crystal's structure and ground state.", "The crystal lies 67 meV per atom above another structure of this formula, one built by analogy with a form of InSe, in space group R3m.", "The ground state's bands, in r²SCAN+rVV10, touch or overlap only slightly, and that functional can close a real gap."], "on_the_method": {"known_error": "We have no test on so narrow a gap, and in our tests on 15 crystals without moments and with gaps over 1 eV, HSE06's electron masses were typically 10% from the measured ones, while holes' are less sure."}}, "run_times": {"this_property": ["HSE06 single point with band energies, 4 runs (8 atoms, 4×4×4 k-mesh): from 57 s (bands at 3 k-points) to 2.2 min (bands at 10 k-points) on 16 vCPUs (AMD EPYC), summing to 7.0 min.", "r²SCAN single point with band energies, 2 runs (8 atoms, 3×3×3 k-mesh): 15 s (bands at 53 k-points) and 16 s (bands at 52 k-points) on 4 vCPUs (Intel Xeon).", "HSE06+SOC single point with band energies, 36 runs (8 atoms, 3×3×3 k-mesh): from 2.0 min (bands at 2 k-points) to 15 min (bands at 12 k-points) on 16 vCPUs, summing to 5.3 h.", "Together these used 87 vCPU-hours."]}}